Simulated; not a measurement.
{"formula": "PuOCl4", "space_group": "I4/m", "property": "effective masses", "method": {"name": "r²SCAN+rVV10 without spin–orbit coupling or phonons, as the bare bands' conductivity masses, averaged over each edge's carriers at 300 K", "program": "The DFT code and BoltzTraP2 26.3.1"}, "notes": ["A carrier's mass is the harmonic mean over directions.", "The distance to the next band is the least at one k-point, among the states within 0.1 eV of the edge.", "The masses are averaged over magnetic domains.", "The moments are held in their order, which a real crystal may have lost at 300 K. Another order, even of nearly the same energy, can halve or double a heavy mass.", "In reality an actinide's 5f bands are much changed by spin–orbit coupling and by correlation, which are left out, so the figures for any edge that is made of them are only a rough guide.", "The remaining notes are on the crystal's structure and ground state.", "A partly filled 5f shell has several states in r²SCAN, and a calculation can end in one that is up to 0.1 eV per atom above the lowest, with another gap and another ranking of the magnetic orders.", "r²SCAN puts the filled 5f levels of plutonium too high and the empty ones too low, so the real gap may be much wider than r²SCAN's, as it was by 1.5 to 2 eV in our tests of three dioxides.", "r²SCAN+rVV10 can choose the wrong magnetic order, or give one to a crystal that really has none."], "caution": "Some of these results are doubtful; see the notes after them.", "values": {"electron_mass_mₑ": 7.5, "electron_masses_by_direction_mₑ": {"in the ab plane": 9.7, "along c": 5.2}, "electron_density_of_states_mass_mₑ": 7.4, "effective_density_of_conduction_states_at_300_K_per_cm3": 5e+20, "distance_to_the_next_conduction_band_of_its_spin_eV": 0.0, "hole_mass_mₑ": 11, "hole_masses_by_direction_mₑ": {"in the ab plane": 9.2, "along c": 21}, "hole_density_of_states_mass_mₑ": 11, "effective_density_of_valence_states_at_300_K_per_cm3": 9e+20, "distance_to_the_next_valence_band_of_its_spin_eV": 0.28}, "structure": {"cell": {"a": 8.71, "c": 4.036}, "sites": [["Pu", "2a", 0, 0, 0], ["O", "2b", 0, 0, 0.5], ["Cl", "8h", 0.0731, 0.2729, 0]], "relaxed_in": "r²SCAN+rVV10", "starting_structure": "a calculated one from the Alexandria database"}, "ground_state": {"method": "r²SCAN+rVV10", "program": "dft", "energy_above_hull_meV_per_atom": 191, "magnetic_order": "antiferromagnetic"}, "notes_on_the_results": {"notes": ["The gap of these bands, 0.62 eV, is well under HSE06's, 1.72, so their edges may be other states than the real ones, or have other shapes.", "The magnetic cell is twice as large as the crystal's primitive cell. That folds the bands, so the next band can be the same one, brought from another wavevector.", "The remaining notes are on the crystal's structure and ground state.", "The ground state's moments on plutonium are the spins alone, without the orbital moments that spin–orbit coupling brings. The real moments on plutonium, and their order, may be quite different, or they may vanish.", "In its magnetic order, a distortion strains the crystal by up to 0.6% and shifts atoms by up to 0.02 Å, which is averaged out in the structure that is given."], "on_the_method": {"known_error": "We have no test on magnets or on bands as narrow as its electrons' and holes', whose masses depend strongly on the functional, and whose real carriers often hop as small polarons."}}, "run_times": {"this_property": ["r²SCAN+rVV10 single point with band energies, 5 runs (12 atoms, 324 k-points, spin-polarised): from 2.5 min (bands at 1 k-point) to 3.3 min (bands at 101 k-points) on 16 vCPUs (Intel Xeon), summing to 15 min.", "BoltzTraP2, band interpolation and Boltzmann transport (12 atoms, 14 bands, 362 irreducible k-points): 7 s on 4 vCPUs (AMD EPYC).", "Together these used 3.9 vCPU-hours."]}}